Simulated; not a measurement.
{"formula": "SrMgCuSn2", "space_group": "I-4m2", "property": "Mössbauer parameters", "of": {"nucleus": "119Sn"}, "method": {"name": "r²SCAN", "program": "dft", "known_error": "In our tests its isomer shifts missed 27 measured ones by 0.12 mm/s on average, and its splittings were typically a quarter off, and too large for tin(II)."}, "notes": ["The parameters are for atoms at rest. Velocities are for the γ ray of 23.87 keV. The splitting has the sign of eQVzz, for the excited level's tabulated quadrupole moment Q of −132 mb (Stone, IAEA, INDC(NDS)-0833, 2021).", "The isomer shift is against CaSnO₃ or SnO₂, from the density at the nucleus by a straight line that is fitted to the measured shifts of 27 sites. How well it ranks similar crystals hasn't been tested.", "Spin–orbit coupling is left out, which can move the gradients at and beside Sn. In our tests it moved some heavy elements' by next to nothing, and Bi's in Bi₂Se₃ by over half.", "Where the asymmetry is near 1, the signs and Vzz's axis say little."], "values": {"sites": {"Sn": {"isomer_shift_mm_per_s": 1.88, "quadrupole_splitting_mm_per_s": 1.04, "Vzz_1e21_V_per_m2": -11.2, "asymmetry": 0.89, "Vzz_axis": "at right angles to c"}}}, "structure": {"cell": {"a": 4.559, "c": 12.02}, "sites": [["Sr", "2a", 0, 0, 0], ["Mg", "2c", 0, 0.5, 0.25], ["Cu", "2d", 0, 0.5, 0.75], ["Sn", "4e", 0, 0, 0.3812]], "relaxed_in": "r²SCAN", "starting_structure": "a calculated one from the Alexandria database"}, "ground_state": {"method": "r²SCAN", "program": "dft", "energy_above_hull_meV_per_atom": 47, "magnetic_order": "none"}, "notes_on_the_results": {"notes": ["By Löwdin's projections, Sn's valence shell holds 1.46 s and 3.45 p electrons, of which the p orbital along the axis of Vzz holds 1.29 electrons, and the two across it 1.08 each on average. These counts move charge from anions to cations, so they compare only between sites with like neighbours, and to about 0.03 electron. In our tests such counts followed large changes of a gradient, but not always those of about 10%. In a few test crystals an s electron was worth about +3.6 mm/s of shift, and a p electron −0.4."]}, "run_times": {"this_property": ["r²SCAN single point with electric field gradients, 2 runs (5 atoms): 28 s (1,600 k-points) and 48 s (3,200 k-points) on 4 vCPUs (AMD EPYC).", "r²SCAN single point (5 atoms, 800 k-points): 24 s on 4 vCPUs (AMD EPYC).", "Together these used 6.7 vCPU-minutes."]}}